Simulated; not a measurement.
{"formula": "Fr2UBr6", "space_group": "Fm-3m", "property": "relaxed structure and formation energy", "method": {"name": "r²SCAN+U (U = 1 eV on uranium)", "program": "dft", "known_error": "On oxides and halides of Ce and uranium in our tests, it missed measured formation enthalpies by 0.04 eV per atom on average."}, "notes": ["DFT took every step of the relaxation. No distortion of lower symmetry was looked for, except any that an order of spins or orbitals brings, so the crystal may be unstable against one.", "The values with spin–orbit coupling rest on a further run, with no atom moved and the spins started along c. All the others leave it out.", "The hull is built from a list of measured and predicted phases of these elements, in the same method. Most of those were relaxed by a learned potential and then loosely by DFT, which in a few left the potential's cell as it was.", "The energies of the metals with a U, and of O₂, F₂ and Cl₂, each have a shift that is fitted to measured formation enthalpies.", "Nearly all the compounds of Fr from which the hull is built are copies of like elements' compounds, so a missing competing phase is likelier than usual.", "The moments on uranium are the spins alone, without the orbital moment, which opposes the spin and is usually as large or larger. The real moments on uranium, and their order, may be quite different, or they may vanish.", "Francium and uranium have no stable isotopes, so this crystal is radioactive.", "The formation energy isn't corrected for spin–orbit coupling.", "In our tests on UO₂, CeO₂ and CeF₃, the gap in r²SCAN+U was about 1 to 3 eV too narrow (against the measured gaps in Chen and Kaltsoyannis, J. Phys. Chem. C 126, 11426, 2022; Lukens et al., Chemical Science, 2023; and Itoh et al., Journal of Luminescence, 2009).", "With spin–orbit coupling a gap in r²SCAN+U is usually too narrow, so it needn't be nearer the real one than the gap without.", "r²SCAN+U can choose the wrong magnetic order, or give one to a crystal that really has none."], "caution": "Some of these results are doubtful; see the notes after them.", "structure": {"cell": {"a": 11.332}, "sites": [["Fr", "8c", 0.25, 0.25, 0.25], ["U", "4a", 0, 0, 0], ["Br", "24e", 0.2462, 0, 0]], "relaxed_in": "r²SCAN+U (U = 1 eV on uranium)", "before_relaxation": {"source": "a guess, made by putting other elements into another crystal's structure, with its cell estimated from like compounds, by learned potentials and a fit to DFT's volumes", "space_group": "Fm-3m", "cell": {"a": 11.346}, "sites": [["Fr", "8c", 0.25, 0.25, 0.25], ["U", "4a", 0, 0, 0], ["Br", "24e", 0.2478, 0, 0]]}}, "values": {"formation_energy_eV_per_atom": -1.89, "energy_above_hull_meV_per_atom": 0, "band_gap_eV": 1.72, "gap_is_direct": false, "least_direct_gap_eV": 1.82, "density_g_per_cm3": 5.31, "volume_Å3_per_atom": 40.42, "magnetic_order": "ferromagnetic", "kind_of_order_is_decided_in_this_method": false, "net_moment_μB_per_formula_unit": 2.0, "band_gap_with_spin_orbit_eV": 1.57, "dimensions_of_bonding": 3, "is_polar": false, "nearest_neighbours_Å": {"U–Br": 2.79, "Fr–Br": 4.01}, "neighbours": {"Fr": "12 Br at 4.01 Å [FrBr₁₂ cuboctahedron]", "U": "6 Br at 2.79 Å [UBr₆ octahedron]", "Br": "1 U at 2.79 Å and 4 Fr at 4.01 Å"}, "lowest_mixture_of_other_formulas": [{"formula": "Fr3UBr6", "space_group": "P2_1/c", "share_of_atoms": 0.556, "formation_energy_eV_per_atom": -1.937, "structure_is_by_analogy": true}, {"formula": "FrUBr6", "space_group": "R-3m", "share_of_atoms": 0.444, "formation_energy_eV_per_atom": -1.587, "structure_is_by_analogy": true}], "energy_above_that_mixture_meV_per_atom": -108}, "notes_on_the_results": {"notes": ["Another state ties with parallel spins, which are shown by convention.", "The formation energy is relative to bcc Fr (a calculated form, as the solid has never been made), uranium's fitted energy and solid Br₂.", "Another structure of this formula, one built by analogy with a form of Cs₂UBr₆, in space group I4/mmm, is level with the crystal, and has nearly the same volume.", "The relaxed crystal is itself among the listed phases, one built by analogy with a form of Cs₂UBr₆.", "The magnetic order is undecided, since the lowest states are too close to rank with confidence. The spins lie 8.0 Å or more apart and hardly couple, so they would be paramagnetic at all but the lowest temperatures.", "The gap depends on the order: in r²SCAN+U and on the same k-points, another state, with opposed spins and no net moment, has a gap that is 0.09 eV wider.", "An order of the f orbitals strains the crystal by up to 0.3%, which is averaged out in the structure that is given.", "Occupations of the f shells' natural orbitals, out of 1 for each spin, with U = 1 eV on uranium: U, majority 1.00 × 2, 0.16 × 2, 0.07, 0.04 × 2 and minority 0.09 × 2, 0.08, 0.04 × 2, 0.03, 0.00. These 5f orbitals are found without spin–orbit coupling, which would mix them, so the real states are combinations of them.", "The electrons with a U may settle in several states, and this is the lowest that a search found in this cell. The orbitals with a U have less symmetry than the starting structure, and the atoms were free to follow.", "Both edges of the gap belong to the majority spin. The least direct gap within one spin lies at L."]}, "run_times": {"relaxation_and_ground_state": ["r²SCAN+U single point, 16 runs: from 7 s (9 atoms, 16 k-points, light settings) to 5.8 min (9 atoms, 3×3×3 k-mesh, spin-polarised) on 4 vCPUs, summing to 23 min.", "r²SCAN+U search for the lowest filling of the orbitals, 3 runs (9 atoms, 2×2×2 k-mesh, spin-polarised, light settings): 13 s to 8.2 min each on 4 vCPUs (Intel Xeon), summing to 9.8 min.", "r²SCAN+U relaxation, 3 runs (9 atoms, 3×3×3 k-mesh, spin-polarised): from 78 s (2 steps) to 4.3 min (7 steps) on 4 vCPUs (Intel Xeon), summing to 8.5 min.", "r²SCAN+U relaxation, 3 runs (spin-polarised, 2 steps): from 28 s (9 atoms, 128 k-points) to 2.2 min (18 atoms, 64 k-points) on 16 vCPUs (Intel Xeon), summing to 3.3 min.", "r²SCAN+U single point with band energies, 2 runs (9 atoms, 128 k-points, bands at 39 k-points, spin-polarised): 22 to 26 s each on 16 vCPUs (Intel Xeon).", "r²SCAN+U single point with band energies, 2 runs (9 atoms, spin-polarised): 33 s (16 k-points, bands at 13 k-points) and 52 s (128 k-points, bands at 11 k-points) on 4 vCPUs (Intel Xeon).", "r²SCAN+U+SOC single point with band energies, 2 runs (9 atoms, 16 k-points): 1.8 min (bands at 13 k-points) and 12 min (with a search for the band edges over many further k-points) on 16 vCPUs (Intel Xeon).", "Together these used 7.6 vCPU-hours."]}}